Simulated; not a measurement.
{"formula": "Zn2SiTe4", "space_group": "I-42m", "property": "electric field gradients and quadrupole couplings", "method": {"name": "r²SCAN+rVV10", "program": "dft", "known_error": "In our tests on 74 crystals, 83 quadrupole couplings of various elements lay typically 10% from the measured ones, and within 25% four times in five, though small ones can be far off."}, "notes": ["The gradients are for atoms at rest. Vzz is the tensor's principal value of largest size. A coupling is the size of eQVzz/h, for the isotope's tabulated quadrupole moment Q (Stone, IAEA, INDC(NDS)-0833, 2021).", "Spin–orbit coupling is left out, which can move the gradients at and beside Te. In our tests it moved some heavy elements' by next to nothing, and Bi's in Bi₂Se₃ by over half.", "The remaining notes are on the crystal's structure and ground state.", "The gap in r²SCAN+rVV10 is typically 20 to 30% too narrow, by our tests.", "With spin–orbit coupling a gap in r²SCAN+rVV10 is usually too narrow, so it needn't be nearer the real one than the gap without."], "values": {"sites": {"Zn": {"Vzz_1e21_V_per_m2": 0.29, "asymmetry": 0.0, "Vzz_axis": "along c", "isotope": "67Zn", "quadrupole_coupling_size_MHz": 0.846, "highest_NQR_line_MHz": 0.254}, "Si": {"Vzz_1e21_V_per_m2": 0.158, "asymmetry": 0.0}, "Te": {"Vzz_1e21_V_per_m2": 39.4, "asymmetry": 0.68}}}, "structure": {"cell": {"a": 6.09, "c": 11.241}, "sites": [["Zn", "4d", 0, 0.5, 0.25], ["Si", "2a", 0, 0, 0], ["Te", "8i", 0.2474, 0.2474, 0.3856]], "relaxed_in": "r²SCAN+rVV10", "starting_structure": "a calculated one, made by putting other elements into a structure from the Materials Project or the Crystallography Open Database and relaxing it with the learned potential PET-OMat"}, "ground_state": {"method": "r²SCAN+rVV10", "program": "dft", "energy_above_hull_meV_per_atom": 13, "magnetic_order": "none"}, "run_times": {"this_property": ["r²SCAN+rVV10 single point with electric field gradients (7 atoms, 200 k-points): 16 s on 4 vCPUs (AMD EPYC)."]}}